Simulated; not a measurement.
{"formula": "Rb3CuO2", "space_group": "P2_1/c", "property": "phonon spectrum", "method": {"name": "harmonic phonons by finite displacements in r²SCAN", "program": "The DFT code for the forces and phonopy 4.13 for the interpolation, with our own scripts for the force constants and sums", "known_error": "In our tests of r²SCAN on insulators without moments, the highest optical frequency at Γ, without any longitudinal shift, was typically 1.3% from the measured one (91 crystals) and the entropy at 298 K 1.2% (62), with nine in ten within about 6 and 4%, but one soft polar mode was 30% too low."}, "notes": ["The force constants are from frozen waves at 8 distinct wavevectors, on a superlattice that is at least 13 Å across.", "The LO–TO splitting is from Born charges and ε∞ found by perturbation theory with r²SCAN.", "The optical frequencies at Γ are without the shift of the longitudinal modes.", "The sums over the modes are given whether or not the crystal survives to each temperature, and leave out anharmonicity and thermal expansion.", "An instability between the calculated wavevectors could be missed, as could a weak one to a uniform strain.", "The Debye temperature is that of a Debye spectrum with the same mean frequency, and can lie far from the usual one, which rests on the sound waves.", "The dispersion's lines are in the reciprocal axes of the conventional cell, and run from Γ up to the wave that doubles the primitive cell. A point with * is interpolated, which is least sure for the lowest branches, and can make a real mode imaginary. At ζ = 0 the longitudinal modes have their shift for that direction.", "Wavevectors q are in the reciprocal axes of the conventional cell.", "The remaining notes are on the crystal's structure and ground state.", "r²SCAN puts Cu's and Ag's filled d levels too high, so such a compound's gap is typically 0.8 to 1.5 eV too narrow, and can close."], "structure": {"cell": {"a": 6.723, "b": 9.668, "c": 9.404, "beta": 111.98}, "sites": [["Rb", "4e", 0.2368, 0.0228, 0.3749], ["Rb", "4e", 0.2542, 0.0338, 0.9954], ["Rb", "4e", 0.2579, 0.7084, 0.1872], ["Cu", "4e", 0.2093, 0.1796, 0.673], ["O", "4e", 0.0079, 0.699, 0.3786], ["O", "4e", 0.4311, 0.0619, 0.7224]], "relaxed_in": "r²SCAN", "starting_structure": "a measured one from the Crystallography Open Database"}, "values": {"has_imaginary_modes": false, "highest_frequency_cm-1": 657, "optical_frequencies_at_gamma_cm-1": [39, 47, 49, 51, 53, 53, 57, 59, 60, 63, 64, 64, 67, 70, 71, 75, 75, 75, 76, 82, 84, 87, 87, 89, 94, 96, 98, 99, 99, 106, 106, 107, 112, 114, 115, 117, 118, 119, 119, 125, 129, 132, 134, 136, 137, 142, 154, 157, 162, 171, 186, 192, 217, 226, 234, 237, 240, 244, 248, 251, 272, 584, 586, 586, 600, 613, 619, 619, 632], "highest_longitudinal_frequency_at_gamma_cm-1": 657, "frequencies_at_zone_boundary_cm-1": {"q = (1/2, 1/2, 1/2)": [25, 25, 45, 45, 50, 50, 54, 54, 57, 57, 58, 58, 64, 64, 70, 70, 74, 74, 76, 76, 82, 82, 87, 87, 88, 88, 93, 93, 95, 95, 96, 96, 104, 104, 104, 104, 114, 114, 117, 117, 120, 120, 128, 128, 130, 130, 139, 139, 151, 151, 159, 159, 174, 174, 187, 187, 234, 234, 240, 240, 253, 253, 265, 265, 589, 589, 596, 596, 621, 621, 628, 628], "q = (0, 1/2, 0)": [27, 27, 31, 31, 44, 44, 51, 51, 51, 51, 59, 59, 62, 62, 68, 68, 72, 72, 76, 76, 76, 76, 79, 79, 83, 83, 89, 89, 93, 93, 100, 100, 107, 107, 116, 116, 116, 116, 120, 120, 120, 120, 125, 125, 132, 132, 148, 148, 154, 154, 169, 169, 175, 175, 200, 200, 227, 227, 237, 237, 252, 252, 269, 269, 585, 585, 592, 592, 615, 615, 642, 642], "q = (0, 0, 1/2)": [28, 28, 34, 34, 45, 45, 53, 53, 57, 57, 59, 59, 62, 62, 66, 66, 69, 69, 74, 74, 79, 79, 81, 81, 84, 84, 92, 92, 95, 95, 98, 98, 104, 104, 107, 107, 113, 113, 119, 119, 127, 127, 128, 128, 132, 132, 144, 144, 152, 152, 166, 166, 167, 167, 211, 211, 233, 233, 238, 238, 252, 252, 271, 271, 584, 584, 593, 593, 616, 616, 626, 626], "q = (0, 1/2, 1/2)": [31, 31, 34, 34, 41, 41, 43, 43, 54, 54, 65, 65, 65, 65, 67, 67, 73, 73, 76, 76, 80, 80, 85, 85, 86, 86, 88, 88, 93, 93, 96, 96, 100, 100, 107, 107, 117, 117, 119, 119, 127, 127, 129, 129, 130, 130, 143, 143, 157, 157, 162, 162, 184, 184, 195, 195, 229, 229, 238, 238, 255, 255, 271, 271, 586, 586, 590, 590, 619, 619, 629, 629], "q = (1/2, 0, 0)": [31, 35, 39, 40, 41, 44, 51, 53, 58, 60, 60, 61, 64, 65, 67, 68, 70, 71, 74, 76, 80, 81, 82, 86, 90, 91, 92, 92, 94, 97, 97, 100, 100, 102, 106, 107, 116, 117, 118, 121, 121, 121, 123, 124, 128, 134, 135, 137, 146, 147, 162, 167, 169, 186, 187, 192, 228, 231, 239, 247, 249, 253, 262, 268, 587, 591, 593, 595, 615, 617, 636, 640], "q = (1/2, 0, 1/2)": [33, 33, 44, 44, 48, 48, 51, 51, 57, 57, 63, 63, 66, 66, 70, 70, 73, 73, 77, 77, 80, 80, 81, 81, 86, 86, 88, 88, 97, 97, 99, 99, 103, 103, 110, 110, 113, 113, 116, 116, 122, 122, 125, 125, 131, 131, 132, 132, 144, 144, 174, 174, 176, 176, 188, 188, 233, 233, 242, 242, 247, 247, 268, 268, 590, 590, 592, 592, 624, 624, 628, 628], "q = (1/2, 1/2, 0)": [34, 34, 43, 43, 45, 45, 50, 50, 56, 56, 60, 60, 64, 64, 67, 67, 70, 70, 76, 76, 80, 80, 84, 84, 88, 88, 92, 92, 98, 98, 101, 101, 108, 108, 111, 111, 113, 113, 118, 118, 123, 123, 126, 126, 130, 130, 135, 135, 150, 150, 161, 161, 169, 169, 190, 190, 228, 228, 244, 244, 252, 252, 264, 264, 586, 586, 601, 601, 615, 615, 632, 632]}, "dispersion_cm-1": {"(ζ, 0, 0)": {"ζ = 0": [0, 0, 0, 39, 47, 49, 51, 53, 53, 57, 59, 60, 63, 64, 64, 67, 70, 71, 75, 75, 76, 76, 82, 84, 87, 88, 89, 93, 95, 98, 99, 99, 106, 107, 107, 112, 115, 117, 118, 119, 119, 125, 129, 131, 134, 136, 137, 142, 154, 154, 157, 162, 171, 186, 192, 218, 226, 234, 237, 240, 244, 251, 263, 271, 584, 586, 586, 600, 613, 619, 632, 658], "ζ = 1/4*": [18, 22, 42, 43, 43, 47, 48, 52, 57, 59, 60, 60, 62, 64, 66, 69, 69, 71, 72, 75, 76, 80, 81, 82, 86, 87, 91, 93, 97, 98, 100, 100, 103, 109, 110, 112, 115, 117, 118, 119, 120, 120, 125, 130, 131, 132, 138, 142, 143, 148, 162, 166, 177, 180, 184, 208, 227, 230, 235, 246, 248, 256, 265, 266, 586, 587, 590, 597, 617, 622, 625, 652], "ζ = 1/2": [31, 35, 39, 40, 41, 44, 51, 53, 58, 60, 60, 61, 64, 65, 67, 68, 70, 71, 74, 76, 80, 81, 82, 86, 90, 91, 92, 92, 94, 97, 97, 100, 100, 102, 106, 107, 116, 117, 118, 121, 121, 121, 123, 124, 128, 134, 135, 137, 146, 147, 162, 167, 169, 186, 187, 192, 228, 231, 239, 247, 249, 253, 262, 268, 587, 591, 593, 595, 615, 617, 636, 640]}, "(0, ζ, 0)": {"ζ = 0": [0, 0, 0, 40, 47, 49, 51, 53, 53, 57, 60, 60, 63, 64, 64, 67, 70, 71, 75, 75, 75, 76, 82, 84, 87, 87, 89, 93, 96, 98, 99, 99, 106, 106, 108, 112, 114, 117, 118, 118, 119, 119, 125, 132, 134, 136, 137, 142, 153, 157, 161, 166, 171, 186, 192, 217, 226, 234, 240, 242, 244, 248, 267, 271, 584, 586, 586, 600, 613, 619, 632, 649], "ζ = 1/4*": [14, 16, 26, 37, 43, 47, 50, 51, 53, 54, 58, 62, 62, 65, 66, 68, 71, 72, 74, 74, 77, 78, 80, 80, 83, 85, 89, 91, 93, 97, 98, 103, 105, 106, 112, 113, 117, 117, 117, 119, 119, 123, 124, 128, 131, 135, 139, 148, 155, 160, 161, 162, 180, 185, 186, 213, 226, 230, 238, 239, 249, 250, 267, 271, 584, 586, 587, 597, 614, 617, 635, 647], "ζ = 1/2": [27, 27, 31, 31, 44, 44, 51, 51, 51, 51, 59, 59, 62, 62, 68, 68, 72, 72, 76, 76, 76, 76, 79, 79, 83, 83, 89, 89, 93, 93, 100, 100, 107, 107, 116, 116, 116, 116, 120, 120, 120, 120, 125, 125, 132, 132, 148, 148, 154, 154, 169, 169, 175, 175, 200, 200, 227, 227, 237, 237, 252, 252, 269, 269, 585, 585, 592, 592, 615, 615, 642, 642]}, "(0, 0, ζ)": {"ζ = 0": [0, 0, 0, 39, 47, 49, 52, 53, 53, 57, 59, 60, 63, 64, 64, 67, 70, 71, 75, 75, 75, 76, 82, 84, 87, 89, 89, 93, 95, 98, 99, 99, 106, 106, 107, 112, 114, 115, 118, 119, 119, 125, 129, 130, 134, 136, 137, 139, 154, 157, 159, 162, 171, 186, 192, 219, 226, 237, 240, 244, 244, 251, 271, 272, 584, 586, 586, 600, 613, 619, 623, 632], "ζ = 1/4*": [14, 18, 30, 40, 42, 48, 49, 50, 56, 58, 58, 61, 63, 63, 66, 66, 71, 74, 75, 75, 77, 78, 81, 82, 85, 87, 91, 91, 93, 93, 99, 100, 102, 106, 108, 113, 113, 113, 118, 121, 123, 123, 130, 130, 133, 135, 140, 140, 151, 157, 159, 163, 170, 178, 199, 218, 228, 236, 239, 240, 249, 252, 271, 272, 584, 585, 588, 598, 614, 618, 624, 630], "ζ = 1/2": [28, 28, 34, 34, 45, 45, 53, 53, 57, 57, 59, 59, 62, 62, 66, 66, 69, 69, 74, 74, 79, 79, 81, 81, 84, 84, 92, 92, 95, 95, 98, 98, 104, 104, 107, 107, 113, 113, 119, 119, 127, 127, 128, 128, 132, 132, 144, 144, 152, 152, 166, 166, 167, 167, 211, 211, 233, 233, 238, 238, 252, 252, 271, 271, 584, 584, 593, 593, 616, 616, 626, 626]}}, "density_of_states": {"bin_width_cm-1": 40, "percent_of_modes": [4, 26, 25, 14, 7, 5, 7, 0, 0, 0, 0, 0, 0, 0, 6, 5, 0]}, "mean_frequency_cm-1": 171, "mean_frequency_by_element_cm-1": {"Rb": 82, "Cu": 177, "O": 302}, "debye_temperature_of_the_mean_frequency_K": 328, "widest_gap_cm-1": 312, "branch_groups": [{"branches": 64, "range_cm-1": [0, 272], "kinetic_energy_percent": {"Rb": 56, "O": 27, "Cu": 17}}, {"branches": 4, "range_cm-1": [584, 601], "kinetic_energy_percent": {"O": 99}}, {"branches": 4, "range_cm-1": [613, 657], "kinetic_energy_percent": {"O": 70, "Cu": 30}}], "zero_point_energy_meV_per_atom": 31.8, "vibrational_free_energy_meV_per_atom": {"50 K": 31, "100 K": 24, "200 K": -1, "298 K": -36, "600 K": -188, "1000 K": -447}, "vibrational_entropy_J_per_K_mol_atoms": {"50 K": 6.9, "100 K": 16.8, "200 K": 30.3, "298 K": 39.2, "600 K": 55.8, "1000 K": 68.3}, "isochoric_heat_capacity_J_per_K_mol_atoms": {"50 K": 10.9, "100 K": 17.3, "200 K": 21.3, "298 K": 22.9, "600 K": 24.3, "1000 K": 24.7}, "isochoric_specific_heat_at_298_K_J_per_g_K": 0.39, "mean_on_site_force_constant_N_per_m": {"Rb": 40, "Cu": 212, "O": 123}, "rms_displacement_along_one_axis_at_298_K_Å": {"Rb": 0.152, "Cu": 0.128, "O": 0.162}, "rms_displacement_along_one_axis_at_0_K_Å": {"Rb": 0.054, "Cu": 0.05, "O": 0.076}, "rms_displacement_by_axis_at_298_K_Å": {"Rb": {"a": 0.15, "b": 0.159, "c": 0.148}, "Cu": {"a": 0.13, "b": 0.129, "c": 0.126}, "O": {"a": 0.155, "b": 0.159, "c": 0.18}}}, "ground_state": {"method": "r²SCAN", "program": "dft", "energy_above_hull_meV_per_atom": 0, "magnetic_order": "none"}, "notes_on_the_results": {"notes": ["The zone's boundary is listed only where a wave doubles the cell. The softest mode there has 76% of its kinetic energy on Rb, 13% on O and 11% on Cu. O moves furthest."]}, "run_times": {"this_property": ["r²SCAN single point, 166 runs: from 10 s (24 atoms, 48 k-points) to 2.2 min (48 atoms, 24 k-points) on 16 vCPUs, summing to 2.8 h.", "r²SCAN DFPT permittivity and Born charges with their ground state (24 atoms, 24 k-points, further k-points of its own for the field's response): 24 s on 16 vCPUs (AMD EPYC).", "phonopy, phonon spectrum and thermal properties from given force constants (24 atoms): 5 s on 4 vCPUs (AMD EPYC).", "phonopy, phonon density of states from given force constants (24 atoms): 3 s on 4 vCPUs (AMD EPYC).", "phonopy, phonon dispersion from given force constants (24 atoms): 2 s on 4 vCPUs (AMD EPYC).", "Together these used 45 vCPU-hours."]}}